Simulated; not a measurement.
{"formula": "NaSmP2S6", "space_group": "P2_1/c", "property": "the gap and the moments in a hybrid functional", "method": {"name": "a hybrid functional, starting from the crystal as relaxed in r²SCAN", "program": "dft", "settings": {"hybrid": "r2SCANh"}, "run_in": "r²SCANh", "as_run": ["The DFT code calculated the crystal as relaxed in r²SCAN, with no atom moved, in r²SCANh, which has 10% exact exchange at every range, with the rest of exchange and correlation from r²SCAN."], "in_general": "Bands and any moments are made self-consistent in the hybrid from the ground state's magnetic order, with atoms held and without spin–orbit coupling. The less a crystal screens, the more exact exchange it needs. In our tests against 125 nonmagnetic solids' measured gaps, HSE06 was mostly nearer where PBE0 gave under 5 eV, which averaged 0.5 too wide. PBE0 was nearer above. Beyond 6.5 eV both fell short. The DFT code gives the levels and the moments, and our own scripts find the band edges among them.", "caveats": ["The 4f electrons of Sm are held in the core, so these bands lack their levels, some of which may really lie inside a gap.", "Our PAW files hold the 4f electrons of Sm in the core, as those of a trivalent ion, so its 4f moments and levels are left out unless a method treats that shell by name."]}, "notes": ["The DFT code calculated the crystal as relaxed in r²SCAN, with no atom moved, in r²SCANh, which has 10% exact exchange at every range, with the rest of exchange and correlation from r²SCAN.", "The 4f electrons of Sm are held in the core, so these bands lack their levels, some of which may really lie inside a gap."], "structure": {"cell": {"a": 11.722, "b": 7.356, "c": 11.123, "beta": 111.6}, "sites": [["Na", "4e", 0.1425, 0.1114, 0.3764], ["Sm", "4e", 0.3473, 0.611, 0.5898], ["P", "4e", 0.1926, 0.6147, 0.2456], ["P", "4e", 0.3243, 0.1031, 0.7484], ["S", "4e", 0.0869, 0.5056, 0.3316], ["S", "4e", 0.1215, 0.6991, 0.0607], ["S", "4e", 0.2189, 0.2037, 0.131], ["S", "4e", 0.3049, 0.6863, 0.8523], ["S", "4e", 0.4065, 0.1866, 0.9348], ["S", "4e", 0.4492, 0.5207, 0.1868]], "relaxed_in": "r²SCAN", "starting_structure": "a measured one from the Crystallography Open Database"}, "values": {"band_gap_by_r²SCANh_in_eV": 3.77}, "notes_on_the_results": {"notes": ["Band gap (r²SCANh): 3.77 eV, indirect, from a point near k = (0.3, 0.3, −0.36) to a point near k = (0.04, 0, −0.4). The least direct gap is 3.87 eV, at Γ. r²SCAN's own gap is 3.15 eV, and its least direct gap is 3.23 eV. Here k is in the reciprocal axes of the conventional cell."]}, "run_times": {"this_calculation": ["r²SCANh single point with band energies (40 atoms, 9 k-points, bands at 10 k-points): 9.4 min on 32 vCPUs (Intel Xeon)."]}}